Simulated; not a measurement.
{"formula": "MgCo3P8O24", "space_group": "C2", "property": "relaxed structure and formation energy", "method": {"name": "r²SCAN+U (U = 2.3 eV on Co)", "program": "dft", "known_error": "On oxides and halides with a U in our tests, it missed measured formation enthalpies by 0.03 eV per atom and volumes by 1% on average. Its competing phases and elements may have used any of our builds. Put on one zero, their energies agreed within 0.13 meV per atom in nine of ten, but about one magnetic run in fifty ended in another state."}, "notes": ["A learned potential took the relaxation's first steps, and DFT finished it. No distortion of lower symmetry was looked for, except any that an order of spins or orbitals brings, so the crystal may be unstable against one.", "The hull is built from a list of measured and predicted phases of these elements, in the same method. Most of those were relaxed by a learned potential and then loosely by DFT, which in a few left the potential's cell as it was.", "The energies of the metals with a U, and of O₂, F₂ and Cl₂, each have a shift that is fitted to measured formation enthalpies.", "A label such as Co1 counts that element's sites, in the structure's order.", "The formation energy is relative to hcp Mg, Co's fitted energy, black P (measured enthalpies usually start from red P or else from white P, which lies higher) and O₂'s fitted energy.", "Our list of phases has no other structure of this formula, so none was compared.", "Its gap is called direct or indirect in the zone of the magnetic cell, which is twice as large as the crystal's primitive cell and folds its bands.", "In our tests on oxides, the gap in r²SCAN with a U missed measured ones by 0.5 eV on average, and was about as often too wide as too narrow.", "r²SCAN+U can choose the wrong magnetic order, or give one to a crystal that really has none."], "caution": "Some of these results are doubtful; see the notes after them.", "structure": {"cell": {"a": 11.792, "b": 8.285, "c": 10.01, "beta": 119.03}, "sites": [["Mg", "2a", 0, 0.0053, 0], ["Co", "2b", 0, 0.8988, 0.5], ["Co", "4c", 0.2494, 0.203, 0.2497], ["P", "4c", 0.0089, 0.6919, 0.2272], ["P", "4c", 0.0099, 0.2155, 0.7281], ["P", "4c", 0.1963, 0.4629, 0.4457], ["P", "4c", 0.1976, 0.4446, 0.9469], ["O", "4c", 0.0288, 0.834, 0.1539], ["O", "4c", 0.0312, 0.0748, 0.6544], ["O", "4c", 0.0462, 0.193, 0.1659], ["O", "4c", 0.0476, 0.7113, 0.6666], ["O", "4c", 0.0757, 0.346, 0.3997], ["O", "4c", 0.0773, 0.5623, 0.9013], ["O", "4c", 0.1438, 0.5989, 0.316], ["O", "4c", 0.1447, 0.309, 0.8171], ["O", "4c", 0.1993, 0.0329, 0.0716], ["O", "4c", 0.2016, 0.8726, 0.5733], ["O", "4c", 0.2332, 0.3763, 0.0979], ["O", "4c", 0.233, 0.5307, 0.5971]], "relaxed_in": "r²SCAN+U (U = 2.3 eV on Co)", "before_relaxation": {"source": "a guess, made by putting other elements into another crystal's structure, and relaxing or resizing it with learned potentials", "space_group": "C2", "cell": {"a": 11.908, "b": 8.388, "c": 9.935, "beta": 118.39}, "sites": [["Mg", "2a", 0, 0, 0], ["Co", "2b", 0, 0.9055, 0.5], ["Co", "4c", 0.2498, 0.2035, 0.2504], ["P", "4c", 0.0047, 0.6914, 0.2248], ["P", "4c", 0.0059, 0.2154, 0.7244], ["P", "4c", 0.1947, 0.463, 0.4441], ["P", "4c", 0.1956, 0.4437, 0.944], ["O", "4c", 0.0304, 0.8297, 0.154], ["O", "4c", 0.034, 0.0777, 0.6545], ["O", "4c", 0.049, 0.1881, 0.1686], ["O", "4c", 0.0504, 0.7164, 0.6675], ["O", "4c", 0.0831, 0.3371, 0.4072], ["O", "4c", 0.0842, 0.5695, 0.9068], ["O", "4c", 0.1331, 0.5902, 0.3092], ["O", "4c", 0.1339, 0.3175, 0.8084], ["O", "4c", 0.2007, 0.0264, 0.0755], ["O", "4c", 0.2027, 0.8791, 0.577], ["O", "4c", 0.2284, 0.3691, 0.0921], ["O", "4c", 0.229, 0.5368, 0.593]]}}, "values": {"formation_energy_eV_per_atom": -2.348, "energy_above_hull_meV_per_atom": 0, "band_gap_eV": 3.81, "gap_is_direct": true, "least_direct_gap_eV": 3.81, "density_g_per_cm3": 3.23, "volume_Å3_per_atom": 11.88, "magnetic_order": "antiferromagnetic", "kind_of_order_is_decided_in_this_method": true, "net_moment_μB_per_formula_unit": 0.0, "dimensions_of_bonding": 3, "is_polar": true, "nearest_neighbours_Å": {"P–O": 1.47, "Mg–O": 2.0, "Co–O": 2.02}, "neighbours": {"Mg": "6 O (2 at 2.00, 2 at 2.11 and 2 at 2.14 Å) [MgO₆ octahedron, angles 81 to 95°]", "Co1 and Co2": "6 O at 2.02 to 2.14 Å [CoO₆ octahedron, angles 80 to 99°]", "P1, P2, P3 and P4": "4 O at 1.47 to 1.60 Å", "O1": "1 P at 1.47 Å and 1 Mg at 2.00 Å", "O2, O11 and O12": "1 P at 1.47 Å and 1 Co at 2.02 to 2.03 Å (P–O–Co 156 to 161°)", "O3 and O9": "1 P at 1.51 Å, 1 Co at 2.12 Å and 1 Mg at 2.11 to 2.14 Å", "O4 and O10": "1 P at 1.51 Å and 2 Co at 2.11 to 2.14 Å", "O5, O6, O7 and O8": "2 P at 1.59 to 1.60 Å (133 to 140° apart)"}, "shortest_distances_of_other_pairs_Å": {"Mg–Co": 3.23, "Co–Co": 3.23}, "lowest_mixture_of_other_formulas": [{"formula": "CoP2O6", "space_group": "C2/c", "share_of_atoms": 0.5, "formation_energy_eV_per_atom": -2.231, "structure_is_from": "the Materials Project"}, {"formula": "MgCoP4O12", "space_group": "C2/c", "share_of_atoms": 0.5, "formation_energy_eV_per_atom": -2.465, "structure_is_from": "the Materials Project"}], "energy_above_that_mixture_meV_per_atom": 0}, "notes_on_the_results": {"notes": ["Through its 6 O, Mg shares edges with 2 Co, and corners with 6 P. Through its 6 O, Co1 shares edges with 2 Co, and corners with 6 P. Through its 6 O, Co2 shares edges with 1 Mg and 1 Co, and corners with 6 P. Through their 4 O, P1, P2 and P4 each share corners with 1 Mg, 2 Co and 2 P (P–O–P 133 to 140°). Through its 4 O, P3 shares corners with 3 Co and 2 P (P–O–P 133 to 140°).", "The relaxed crystal is itself among the listed phases, one built by analogy with a form of CdCo₃P₈O₂₄.", "Occupations of the d shells' natural orbitals, out of 1 for each spin, with U = 2.3 eV on Co: Co1, majority 1.00 × 3, 0.99 × 2 and minority 1.00 × 2, 0.09, 0.08, 0.03; Co2, majority 1.00 × 3, 0.99 × 2 and minority 1.00, 0.99, 0.10, 0.09, 0.03.", "The electrons with a U may settle in several states, and this is the lowest that a search found in this cell."]}, "run_times": {"relaxation_and_ground_state": ["The learned potential PET-OMat, first guess at the structure, which DFT may not use (36 atoms): 19 s on 4 vCPUs (AMD EPYC).", "r²SCAN+U single point, 20 runs (spin-polarised): from 16 s (72 atoms, 8 k-points, light settings) to 1.8 min (72 atoms, 60 k-points) on 16 vCPUs (AMD EPYC), summing to 13 min.", "r²SCAN+U single point (36 atoms, 30 k-points, light settings): 30 s on 4 vCPUs (AMD EPYC).", "r²SCAN+U search for the lowest filling of the orbitals (36 atoms, 9 k-points, spin-polarised, light settings): 12 min on 4 vCPUs (AMD EPYC).", "r²SCAN+U search for the lowest filling of the orbitals (72 atoms, 6 k-points, spin-polarised, light settings): 92 s on 16 vCPUs (AMD EPYC).", "r²SCAN+U relaxation (36 atoms, 30 k-points, spin-polarised, 7 steps): 50 s on 16 vCPUs (AMD EPYC).", "r²SCAN+U single point with band energies, 2 runs (72 atoms, 60 k-points, spin-polarised): 1.8 min (bands at 10 k-points) and 2.7 min (bands at 26 k-points) on 16 vCPUs (AMD EPYC).", "Together these used 6.1 vCPU-hours."]}}